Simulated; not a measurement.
{"series": "Ru(dmbd)(CO)3* → Ru(CH3C(CH2)C(CH2)CH2)(CO)3* + H* (dmbd is 2,3-dimethylbutadiene, C6H10), on the clean faces of conductors", "what_changes": "the face", "about": "These values are gathered from the members' own records, and the series may have further members that aren't given here. A pair of members is compared in the methods that have both. The methods disagree on it if two put it in opposite orders, each by more than any stated margin, and it's otherwise too close to tell if one is within that margin. Signs are counted likewise. A percentage is null where the mean size is within the margin. Agreement between methods doesn't show that they're right.", "quantities": [{"quantity": "the reaction's energy, in eV", "methods_and_checks": ["Plane-wave PAW DFT. rev-vdW-DF2 made the structures and vibrations, from starts that learned potentials proposed, and r²SCAN+rVV10, optB88-vdW and RPBE are single points on those structures. optB88-vdW is close kin to rev-vdW-DF2, so their agreement shows little, and RPBE has no dispersion, so it binds large fragments too weakly. A star marks what is adsorbed. Each fragment is alone in its cell on a clean face, where a film that grows is crowded and rough. Energies are electronic, with no zero-point energy unless they say so. Against 9 binding energies of H, O and small molecules on Ru, Rh and Ir, derived from measurements, the mean absolute error was 0.33 eV (29% of the mean size) in rev-vdW-DF2, 0.49 (43%) in r²SCAN+rVV10, 0.33 (29%) in optB88-vdW and 0.29 (25%) in RPBE. In rev-vdW-DF2, all of them were too strong. RPBE's error is mostly that of NH₃ and two alkanes, which it binds too weakly or not at all. In rev-vdW-DF2, 7 differences between them of over 0.2 eV (0.61 on average) were 25% off, and 100% had the right sign. So rev-vdW-DF2 missed our pass mark (0.2 eV and 25%, with differences under 50% off and 85% right in sign). Trends between faces are barely tested. No measured case had a halogen, a precursor or a large ligand, or was on Mo or a compound. In all 26 whole reactions that were checked against tabulated enthalpies (of metal halides, carbonyls and RuO₄), all four methods put the way from the gaseous precursor to the film too far uphill, by a mean 1.6 to 1.9 eV a molecule (47% to 57% of the mean size). Their spread doesn't show this error, and how it's shared among the steps is unknown."], "members": [{"member": "CsCl-type RuSi(110)", "note": "Ru(dmbd)(CO)3* is taken as it lands from the gas, with no full bond from its Ru to the slab. A form with one may be much lower, and may be the one in which it lands on another face.", "rev-vdW-DF2": -1.14, "r²SCAN+rVV10": -1.16, "optB88-vdW": -0.9, "RPBE": 0.27}, {"member": "Ru(10-15)", "rev-vdW-DF2": -0.22, "r²SCAN+rVV10": -0.27, "optB88-vdW": -0.06, "RPBE": 0.19}, {"member": "RuAl(100)", "note": "Ru(dmbd)(CO)3* is taken as it lands from the gas, with no full bond from its Ru to the slab. A form with one may be much lower, and may be the one in which it lands on another face.", "rev-vdW-DF2": -0.94, "r²SCAN+rVV10": -0.75, "optB88-vdW": -0.93, "RPBE": -0.72}], "agreement": {"margin": 0.05, "all methods but RPBE": {"on_each_member's_sign": {"agree": 3, "disagree": 0}, "on_each_pair's_order": {"agree": 2, "disagree": 0, "too_close_to_tell": 1}}, "all methods": {"on_each_member's_sign": {"agree": 1, "disagree": 2}, "on_each_pair's_order": {"agree": 1, "disagree": 2}}, "r²SCAN+rVV10 against rev-vdW-DF2": {"on_each_member's_sign": {"agree": 3, "disagree": 0}, "on_each_pair's_order": {"agree": 3, "disagree": 0}, "mean_difference": 0.04, "mean_absolute_difference_as_percent_of_the_mean_size": 11.3, "mean_absolute_difference_in_changes_between_members_as_percent_of_their_mean_size": 26.1}, "optB88-vdW against rev-vdW-DF2": {"on_each_member's_sign": {"agree": 3, "disagree": 0}, "on_each_pair's_order": {"agree": 2, "disagree": 0, "too_close_to_tell": 1}, "mean_difference": 0.137, "mean_absolute_difference_as_percent_of_the_mean_size": 17.8, "mean_absolute_difference_in_changes_between_members_as_percent_of_their_mean_size": 25.0}, "RPBE against rev-vdW-DF2": {"on_each_member's_sign": {"agree": 1, "disagree": 2}, "on_each_pair's_order": {"agree": 1, "disagree": 2}, "mean_difference": 0.68, "mean_absolute_difference_as_percent_of_the_mean_size": 88.7, "mean_absolute_difference_in_changes_between_members_as_percent_of_their_mean_size": 129.3}}}, {"quantity": "the barrier, as the rise from the reactants to the highest of them, the top and the products, in eV", "methods_and_checks": ["Plane-wave PAW DFT. rev-vdW-DF2 made the structures and vibrations, from starts that learned potentials proposed, and r²SCAN+rVV10, optB88-vdW and RPBE are single points on those structures. optB88-vdW is close kin to rev-vdW-DF2, so their agreement shows little, and RPBE has no dispersion, so it binds large fragments too weakly. A star marks what is adsorbed. Each fragment is alone in its cell on a clean face, where a film that grows is crowded and rough. Energies are electronic, with no zero-point energy unless they say so. Against 15 barriers of small molecules on Ru, Rh, Ir and NiAl, derived from measurements (three are those of functionals that match molecular beams, one of them RPBE), the mean absolute error was 0.41 eV (46% of the mean size) in rev-vdW-DF2, 0.50 (55%) in r²SCAN+rVV10, 0.35 (39%) in optB88-vdW and 0.16 (18%) in RPBE. On average rev-vdW-DF2 put the 7 from the gas 0.56 eV (77%) too low, the 5 splittings on the surface 0.29 eV (31%) too low and the 3 recombinations 0.28 eV (22%) too high. In rev-vdW-DF2, 29 differences between them of over 0.2 eV (0.87 on average) were 58% off, and 86% had the right sign. So rev-vdW-DF2 missed our pass mark (0.2 eV and 25%, with differences under 50% off and 85% right in sign). RPBE met it. Trends between faces are barely tested. No measured case had a halogen, a precursor or a large ligand, or was on Mo or a silicide. In all 26 whole reactions that were checked against tabulated enthalpies (of metal halides, carbonyls and RuO₄), all four methods put the way from the gaseous precursor to the film too far uphill, by a mean 1.6 to 1.9 eV a molecule (47% to 57% of the mean size). Their spread doesn't show this error, and how it's shared among the steps is unknown."], "members": [{"member": "CsCl-type RuSi(110)", "note": "Ru(dmbd)(CO)3* is taken as it lands from the gas, with no full bond from its Ru to the slab. A form with one may be much lower, and may be the one in which it lands on another face.", "rev-vdW-DF2": 1.04, "r²SCAN+rVV10": 1.11, "optB88-vdW": 1.13, "RPBE": 1.14}, {"member": "Ru(10-15)", "note": "On PET-MAD the molecule broke as it landed in 18 of 112 tries, so it probably also has a faster way to split than this one.", "rev-vdW-DF2": 0.42, "r²SCAN+rVV10": 0.39, "optB88-vdW": 0.55, "RPBE": 0.64}, {"member": "RuAl(100)", "note": "Ru(dmbd)(CO)3* is taken as it lands from the gas, with no full bond from its Ru to the slab. A form with one may be much lower, and may be the one in which it lands on another face.", "rev-vdW-DF2": 0.89, "r²SCAN+rVV10": 0.91, "optB88-vdW": 0.95, "RPBE": 1.11}], "agreement": {"margin": 0.05, "all methods but RPBE": {"on_each_member's_sign": {"agree": 3, "disagree": 0}, "on_each_pair's_order": {"agree": 3, "disagree": 0}}, "all methods": {"on_each_member's_sign": {"agree": 3, "disagree": 0}, "on_each_pair's_order": {"agree": 2, "disagree": 0, "too_close_to_tell": 1}}, "r²SCAN+rVV10 against rev-vdW-DF2": {"on_each_member's_sign": {"agree": 3, "disagree": 0}, "on_each_pair's_order": {"agree": 3, "disagree": 0}, "mean_difference": 0.02, "mean_absolute_difference_as_percent_of_the_mean_size": 5.1, "mean_absolute_difference_in_changes_between_members_as_percent_of_their_mean_size": 16.1}, "optB88-vdW against rev-vdW-DF2": {"on_each_member's_sign": {"agree": 3, "disagree": 0}, "on_each_pair's_order": {"agree": 3, "disagree": 0}, "mean_difference": 0.0933, "mean_absolute_difference_as_percent_of_the_mean_size": 11.9, "mean_absolute_difference_in_changes_between_members_as_percent_of_their_mean_size": 11.3}, "RPBE against rev-vdW-DF2": {"on_each_member's_sign": {"agree": 3, "disagree": 0}, "on_each_pair's_order": {"agree": 2, "disagree": 0, "too_close_to_tell": 1}, "mean_difference": 0.18, "mean_absolute_difference_as_percent_of_the_mean_size": 23.0, "mean_absolute_difference_in_changes_between_members_as_percent_of_their_mean_size": 19.4}}}]}